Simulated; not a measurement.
{"formula": "La2Pd3CuGe4", "space_group": "P-4m2", "property": "relaxed structure and formation energy", "method": {"name": "r²SCAN", "program": "dft", "known_error": "On alloys and other crystals with few anions or none in our tests, it missed measured formation enthalpies by 0.05 eV per atom and volumes by 1.5% on average. Its competing phases and elements may have used any of our builds. Put on one zero, their energies agreed within 0.13 meV per atom in nine of ten, but about one magnetic run in fifty ended in another state."}, "notes": ["A learned potential took the relaxation's first steps, and DFT finished it. No distortion of lower symmetry was looked for, except any that an order of spins or orbitals brings, so the crystal may be unstable against one.", "The hull is built from a list of measured and predicted phases of these elements, in the same method. Most of those were relaxed by a learned potential and then loosely by DFT, which in a few left the potential's cell as it was.", "In our tests the cohesive energies of 22 transition metals missed by 0.4 eV per atom on average, and a compound carries its elements' errors in proportion.", "The states at the Fermi level are averaged over about 0.1 eV.", "A label such as Pd1 counts that element's sites, in the structure's order.", "The formation energy is relative to double hcp La, fcc Pd (ferromagnetic in r²SCAN, unlike the real metal; the moments lower that metal by about 10 meV per Pd atom), fcc Cu and diamond Ge.", "Our list of phases has no other structure of this formula, so none was compared."], "values": {"formation_energy_eV_per_atom": -0.798, "energy_above_hull_meV_per_atom": 16, "cohesive_energy_eV_per_atom": 4.76, "band_gap_eV": 0.0, "states_at_fermi_level_per_eV_per_atom": 0.44, "unenhanced_sommerfeld_coefficient_mJ_per_K2_per_mol_of_atoms": 1.03, "density_g_per_cm3": 8.22, "volume_Å3_per_atom": 19.22, "magnetic_order": "none", "dimensions_of_bonding": 3, "is_polar": false, "nearest_neighbours_Å": {"Pd–Ge": 2.51, "Cu–Ge": 2.53, "La–Ge": 3.32}, "neighbours": {"La": "8 Ge (4 at 3.32 and 4 at 3.36 Å), 6 Pd at 3.33 Å and 2 Cu at 3.33 Å [1 more Ge at 3.80 Å]", "Pd1": "4 Ge at 2.53 Å, 4 Cu at 3.08 Å and 4 La at 3.33 Å", "Pd2": "5 Ge (1 at 2.51 and 4 at 2.52 Å) and 4 La at 3.33 Å", "Cu": "4 Ge at 2.53 Å, 4 Pd at 3.08 Å and 4 La at 3.33 Å", "Ge1 and Ge2": "4 Pd at 2.52 Å, 4 Ge at 3.08 Å and 4 La at 3.36 Å", "Ge3": "3 Pd (1 at 2.51 and 2 at 2.53 Å), 2 Cu at 2.53 Å and 4 La at 3.32 Å [1 more La at 3.80 Å]"}, "lowest_mixture_of_other_formulas": [{"formula": "LaPd2Ge2", "space_group": "I4/mmm", "share_of_atoms": 0.75, "formation_energy_eV_per_atom": -0.886, "structure_is_from": "the Materials Project"}, {"formula": "LaCu2Ge2", "space_group": "I4/mmm", "share_of_atoms": 0.25, "formation_energy_eV_per_atom": -0.601, "structure_is_from": "the Materials Project"}], "energy_above_that_mixture_meV_per_atom": 16}, "structure": {"cell": {"a": 4.354, "c": 10.137}, "sites": [["La", "2g", 0, 0.5, 0.248], ["Pd", "1a", 0, 0, 0], ["Pd", "2g", 0, 0.5, 0.6261], ["Cu", "1b", 0.5, 0.5, 0], ["Ge", "1c", 0.5, 0.5, 0.5], ["Ge", "1d", 0, 0, 0.5], ["Ge", "2g", 0, 0.5, 0.8735]], "relaxed_in": "r²SCAN", "before_relaxation": {"source": "a calculated one from the Alexandria database", "space_group": "P-4m2", "cell": {"a": 4.374, "c": 10.254}, "sites": [["La", "2g", 0, 0.5, 0.2466], ["Pd", "1a", 0, 0, 0], ["Pd", "2g", 0, 0.5, 0.628], ["Cu", "1b", 0.5, 0.5, 0], ["Ge", "1c", 0.5, 0.5, 0.5], ["Ge", "1d", 0, 0, 0.5], ["Ge", "2g", 0, 0.5, 0.8724]]}}, "notes_on_the_results": {"notes": ["No lower state came from starting with parallel or opposed spins."]}, "run_times": {"relaxation_and_ground_state": ["The learned potential PET-MAD, first guess at the structure, which DFT may not use (10 atoms): 11 s on 4 vCPUs (AMD EPYC).", "r²SCAN single point, 8 runs (10 atoms): from 10 s (192 k-points, light settings) to 28 s (192 k-points, spin-polarised, light settings) on 4 vCPUs (AMD EPYC), summing to 2.6 min.", "r²SCAN single point, 4 runs (20 atoms, spin-polarised, light settings): from 19 s (98 k-points) to 33 s (96 k-points) on 16 vCPUs, summing to 98 s.", "r²SCAN relaxation (10 atoms, 196 k-points, 5 steps): 23 s on 4 vCPUs (AMD EPYC).", "r²SCAN relaxation (10 atoms, 486 k-points, 4 steps): 16 s on 16 vCPUs (AMD EPYC).", "r²SCAN single point with band energies (10 atoms, 256 k-points, bands at 126 k-points): 14 s on 16 vCPUs (AMD EPYC).", "Together these used 47 vCPU-minutes."]}}